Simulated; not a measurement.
{"formula": "RbMgMnCl5", "space_group": "C2/c", "property": "Bader charges", "method": {"name": "r²SCAN+U+rVV10 (U = 1.7 eV on Mn), with Bader's analysis of the density", "program": "our DFT code", "known_error": "In our tests on over 100 crystals, our DFT code's and VASP's mean charges of an element differed by 0.01 e in the median, and by about 0.3 e at most, in perchlorates, where our DFT code's match a calculation with all the electrons."}, "notes": ["Sites are numbered by element in the order of the structure's list, and are given only where an element's atoms differ by 0.05 e or more.", "A Bader charge is not an oxidation state: in a salt it's usually smaller, and in an alloy it also counts how the atoms share the space.", "Our own script averages the atoms' charges, and gives any maximum of the density on a bond between two like atoms of a non-metal or metalloid to those atoms.", "The remaining notes are on the crystal's structure and ground state.", "In our tests on five chlorides and bromides, the gap in r²SCAN with a U was up to 1.5 eV too narrow.", "r²SCAN+U+rVV10 can choose the wrong magnetic order, or give one to a crystal that really has none."], "structure": {"cell": {"a": 8.563, "b": 11.676, "c": 9.144, "beta": 110.4}, "sites": [["Rb", "4e", 0, 0.3424, 0.25], ["Mg", "4a", 0, 0, 0], ["Mn", "4e", 0, 0.6866, 0.25], ["Cl", "4e", 0, 0.0659, 0.25], ["Cl", "8f", 0.1092, 0.1969, 0.5975], ["Cl", "8f", 0.1949, 0.429, 0.9442]], "relaxed_in": "r²SCAN+U+rVV10 (U = 1.7 eV on Mn)", "starting_structure": "a calculated one from the Alexandria database"}, "values": {"mean_charges_e": {"Rb": 0.87, "Mg": 1.75, "Mn": 1.42, "Cl": -0.81}, "charges_of_unlike_sites_e": {"Cl1": -0.86, "Cl2": -0.79, "Cl3": -0.8}, "mean_basin_volumes_Å3": {"Rb": 27.4, "Mg": 5.6, "Mn": 14.2, "Cl": 33.4}}, "ground_state": {"method": "r²SCAN+U+rVV10", "program": "our DFT code", "energy_above_hull_meV_per_atom": 55, "magnetic_order": "antiferromagnetic"}, "run_times": {"this_property": ["Our DFT code, r²SCAN+U+rVV10 single point with Bader charges (32 atoms, 48 k-points, spin-polarised): 81 s on 16 vCPUs (Intel Xeon)."]}}